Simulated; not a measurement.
{"formula": "KTmTe2", "space_group": "R-3m", "property": "effective masses", "method": {"name": "r²SCAN+rVV10 without spin–orbit coupling or phonons, as the bare bands' conductivity masses, averaged over each edge's carriers at 300 K", "program": "Our DFT code and BoltzTraP2 26.3.1", "known_error": "We have no test with 4f electrons in the core, and in our tests against HSE06 with spin–orbit coupling, r²SCAN's mean masses were 8% off for the electrons of 12 semiconductors and 13% off for the holes of nine, which were mostly too light."}, "notes": ["A carrier's mass is the harmonic mean over directions.", "The distance to the next band is the least at one k-point, among the states within 0.1 eV of the edge.", "Spin–orbit coupling on its heavy atoms can change the masses markedly.", "Real 4f levels, which are left out, can lie within the gap, and then take the place of a band edge.", "Spin–orbit coupling splits a degenerate valence top, and can make the holes' density-of-states mass lighter.", "Coordinates of k are in the reciprocal axes of the conventional cell.", "The remaining notes are on the crystal's structure and ground state.", "Tm is calculated as trivalent, with its 4f electrons held in the core, so their moment and levels are left out. Its PAW file is pslibrary's, regenerated with an added f projector that was set by agreement with VASP.", "Tm's empty 4f level may really lie below the conduction band, and narrow the gap.", "The gap in r²SCAN+rVV10 is typically 20 to 30% too narrow, by our tests.", "With spin–orbit coupling a gap in r²SCAN+rVV10 is usually too narrow, so it needn't be nearer the real one than the gap without.", "The ground state's values with spin–orbit coupling are our DFT code's without it, plus the changes that VASP finds in r²SCAN, since our DFT code can't add it with our PAW files that hold 4f electrons in the core."], "caution": "The crystal's structure or ground state is in some doubt; see the notes after the results.", "values": {"electron_mass_mₑ": 0.47, "electron_masses_by_direction_mₑ": {"in the ab plane": 0.4, "along c": 0.74}, "electron_density_of_states_mass_mₑ": 1.4, "effective_density_of_conduction_states_at_300_K_per_cm3": 4e+19, "conduction_bottom_at": "zone-boundary point k = (0, 0.5, 1)", "distance_to_the_next_conduction_band_eV": 1.83, "hole_mass_mₑ": 0.5, "hole_masses_by_direction_mₑ": {"in the ab plane": 0.36, "along c": 2.4}, "hole_density_of_states_mass_mₑ": 1.0, "effective_density_of_valence_states_at_300_K_per_cm3": 2.5e+19, "valence_top_at": "Γ", "distance_to_the_next_valence_band_eV": 0.0}, "structure": {"cell": {"a": 4.41, "c": 24.25}, "sites": [["K", "3a", 0, 0, 0], ["Tm", "3b", 0, 0, 0.5], ["Te", "6c", 0, 0, 0.2362]], "relaxed_in": "r²SCAN+rVV10", "starting_structure": "a calculated one from the Alexandria database"}, "ground_state": {"method": "r²SCAN+rVV10", "program": "our DFT code", "energy_above_hull_meV_per_atom": 0, "magnetic_order_without_4f_moments": "none"}, "notes_on_the_results": {"notes": ["Two bands meet at the valence top, to within 5 meV.", "The remaining notes are on the crystal's structure and ground state.", "The ground state's band edges weren't searched for again with spin–orbit coupling, so its gap with that may be too wide."]}, "run_times": {"this_property": ["Our DFT code, r²SCAN+rVV10 single point with band energies, 4 runs (4 atoms, 75 k-points): from 14 s (bands at 50 k-points) to 21 s (bands at 251 k-points) on 4 vCPUs (Intel Xeon), summing to 71 s.", "Our DFT code, r²SCAN+rVV10 single point with band energies, 2 runs (4 atoms, 75 k-points, bands at 320 k-points): 8 to 12 s each on 16 vCPUs (Intel Xeon).", "BoltzTraP2, band interpolation and Boltzmann transport (4 atoms, 4 bands, 711 irreducible k-points): 24 s on 4 vCPUs (AMD EPYC).", "Together these used 12 vCPU-minutes."]}}